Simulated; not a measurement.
{"formula": "Rb2NaHoF6", "space_group": "Fm-3m", "property": "refractive index and optical absorption", "method": {"name": "r²SCAN by independent particles, moved to HSE06's gap, without excitons, local fields, phonons or spin–orbit coupling", "program": "our DFT code"}, "notes": ["The 4f electrons of Ho are held in the core, so every transition from or to them is missing, and the real crystal can absorb light below these onsets.", "The onsets rest on HSE06's gap, which is too narrow in such halides, and leave out excitons, which lower a real edge and so take back part of that error. In our tests on five, that gap lay from 1.5 eV under the measured edge of absorption to 0.3 above it.", "The remaining notes are on the crystal's structure and ground state.", "Ho is calculated as trivalent, with its 4f electrons held in the core, so their moment and levels are left out. Its PAW file is pslibrary's, regenerated with an added f projector that was set by agreement with VASP.", "The gap in r²SCAN is usually too narrow, but the 4f levels that are left out, above all Pr's and Tb's, can really lie inside a wide gap, and make the real one narrower still."], "values": {"refractive_index_at_long_wavelengths": 1.44, "electronic_permittivity": 2.06, "refractive_index_at_589_nm": 1.44, "abbe_number": 100, "onset_of_direct_absorption_at_1_per_μm_eV": 8.97, "onset_above_band_gap_eV": 0.12, "onset_of_direct_absorption_at_10_per_μm_eV": 9.85, "direct_absorption_at_589_nm_per_μm": 0, "efficiency_of_an_ideal_solar_cell_0.5_μm_thick_by_direct_absorption_percent": 0.0}, "structure": {"cell": {"a": 8.804}, "sites": [["Rb", "8c", 0.25, 0.25, 0.25], ["Na", "4a", 0, 0, 0], ["Ho", "4b", 0.5, 0.5, 0.5], ["F", "24e", 0.2562, 0, 0]], "relaxed_in": "r²SCAN", "starting_structure": "a calculated one from the Materials Project"}, "ground_state": {"method": "r²SCAN", "program": "our DFT code", "energy_above_hull_meV_per_atom": 0, "magnetic_order_without_4f_moments": "none"}, "notes_on_the_results": {"notes": ["Every transition is moved up by 1.25 eV, which makes the least direct gap 8.85 eV, as in HSE06. That is also its band gap.", "The transition across r²SCAN's least direct gap, at Γ, is forbidden or nearly so: its Kane energy 2|p|²/m is under 0.01 eV. The first transition at that point whose mean Kane energy is 1 eV or more lies 0.11 eV higher.", "Up to 16 eV, the mean ε₂, smoothed, has peaks of 3.4 at 11.4 eV, 2.9 at 12.3 eV, 0.89 at 13.7 eV and 3.2 at 15.7 eV."], "on_the_method": {"known_error": "We have no test with 4f electrons held in the core, and in our tests on 54 other crystals with direct gaps over 1.2 eV, it missed the refractive index measured below the gap by 3% on average."}}, "run_times": {"this_property": ["Our DFT code, HSE06 single point with band energies (10 atoms, 3×3×3 k-mesh, bands at 3 k-points): 28 s on 16 vCPUs (AMD EPYC).", "Our DFT code, r²SCAN single point with independent-particle optics, 2 runs (10 atoms, 5×5×5 k-mesh): 8 s (1 k-point for the optics, 33 empty bands) and 45 s (48 empty bands) on 4 vCPUs (AMD EPYC).", "Together these used 11 vCPU-minutes."]}}